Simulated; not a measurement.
{"formula": "CaPd4In2Al", "space_group": "R-3m", "property": "electric field gradients and quadrupole couplings", "method": {"name": "r²SCAN", "program": "our DFT code", "known_error": "In our tests on 74 crystals, 83 quadrupole couplings of various elements lay typically 10% from the measured ones, and within 25% four times in five, though small ones can be far off."}, "notes": ["The gradients are for atoms at rest. Vzz is the tensor's principal value of largest size. A coupling is the size of eQVzz/h, for the isotope's tabulated quadrupole moment Q (Stone, IAEA, INDC(NDS)-0833, 2021). A site's number counts its element's sites in the structure's order.", "Spin–orbit coupling is left out, which can move the gradients at and beside In. In our tests it moved some heavy elements' by next to nothing, and Bi's in Bi₂Se₃ by over half."], "caution": "Some of these results are doubtful; see the notes after them.", "structure": {"cell": {"a": 4.567, "c": 23.953}, "sites": [["Ca", "3a", 0, 0, 0], ["Pd", "6c", 0, 0, 0.1323], ["Pd", "6c", 0, 0, 0.3978], ["In", "6c", 0, 0, 0.2486], ["Al", "3b", 0, 0, 0.5]], "relaxed_in": "r²SCAN", "starting_structure": "a calculated one from the Alexandria database"}, "values": {"sites": {"Ca": {"Vzz_1e21_V_per_m2": -1.39, "asymmetry": 0.0, "isotope": "43Ca", "quadrupole_coupling_size_MHz": 1.37, "highest_NQR_line_MHz": 0.294}, "Pd1": {"Vzz_1e21_V_per_m2": 2.12, "asymmetry": 0.0, "isotope": "105Pd", "quadrupole_coupling_size_MHz": 33.9, "highest_NQR_line_MHz": 10.2}, "Pd2": {"Vzz_1e21_V_per_m2": 5.46, "asymmetry": 0.0, "isotope": "105Pd", "quadrupole_coupling_size_MHz": 87.1, "highest_NQR_line_MHz": 26.1}, "In": {"Vzz_1e21_V_per_m2": 9.2, "asymmetry": 0.0, "isotope": "115In", "quadrupole_coupling_size_MHz": 172, "highest_NQR_line_MHz": 28.6}, "Al": {"Vzz_1e21_V_per_m2": -1.79, "asymmetry": 0.0, "Vzz_axis": "along c (towards a neighbouring Pd)", "isotope": "27Al", "quadrupole_coupling_size_MHz": 6.33, "highest_NQR_line_MHz": 1.9}}}, "ground_state": {"method": "r²SCAN", "program": "our DFT code", "energy_above_hull_meV_per_atom": 55, "magnetic_order": "none"}, "notes_on_the_results": {"notes": ["By Löwdin's projections, Al's p orbital along the axis of Vzz holds 0.71 electrons, and the two across it 0.71 each on average. These counts move charge from anions to cations, so they compare only between sites with like neighbours, and to about 0.03 electron. In our tests an imbalance of under 0.2 electron followed the gradient poorly.", "The gradient at Pd1 and Pd2 is what is left of large parts that cancel. In our repeats of gradients over 0.3 × 10²¹ V/m² that passed our other checks, our DFT code's and VASP's sizes differed by over a quarter at 3 of 36 sites of Pd and 12 of 55 of Pt.", "At Ca, Pd1, Pd2 and In, a coarser mesh of k-points may change the gradient by up to a quarter, or by 0.04 × 10²¹ V/m² where it is small."]}, "run_times": {"this_property": ["Our DFT code, r²SCAN single point with electric field gradients (8 atoms, 2,916 k-points): 16 s on 16 vCPUs (AMD EPYC).", "Our DFT code, r²SCAN single point with electric field gradients (8 atoms, 1,372 k-points): 24 s on 4 vCPUs (AMD EPYC).", "Our DFT code, r²SCAN single point (8 atoms, 784 k-points): 26 s on 4 vCPUs (AMD EPYC).", "Together these used 7.6 vCPU-minutes."]}}